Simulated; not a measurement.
{"formula": "Pd3Cu2In", "space_group": "Cmmm", "property": "relaxed structure and formation energy", "method": {"name": "r²SCAN", "program": "dft", "known_error": "On alloys and other crystals with few anions or none in our tests, it missed measured formation enthalpies by 0.05 eV per atom and volumes by 1.5% on average. Its competing phases and elements may have used any of our builds. Put on one zero, their energies agreed within 0.13 meV per atom in nine of ten, but about one magnetic run in fifty ended in another state."}, "notes": ["A learned potential took the relaxation's first steps, and DFT finished it. No distortion of lower symmetry was looked for, except any that an order of spins or orbitals brings, so the crystal may be unstable against one.", "The hull is built from a list of measured and predicted phases of these elements, in the same method. Most of those were relaxed by a learned potential and then loosely by DFT, which in a few left the potential's cell as it was.", "In our tests the cohesive energies of 22 transition metals missed by 0.4 eV per atom on average, and a compound carries its elements' errors in proportion.", "The states at the Fermi level are averaged over about 0.1 eV.", "A label such as Pd1 counts that element's sites, in the structure's order.", "The formation energy is relative to fcc Pd (ferromagnetic in r²SCAN, unlike the real metal; the moments lower that metal by about 10 meV per Pd atom), fcc Cu and tetragonal In.", "Our list of phases has no other structure of this formula, so none was compared."], "structure": {"cell": {"a": 4.175, "b": 12.509, "c": 6.683}, "sites": [["Pd", "4k", 0, 0, 0.2264], ["Pd", "8n", 0, 0.3346, 0.2365], ["Cu", "2b", 0.5, 0, 0], ["Cu", "2c", 0.5, 0, 0.5], ["Cu", "4i", 0, 0.1693, 0], ["In", "4j", 0, 0.1569, 0.5]], "relaxed_in": "r²SCAN", "before_relaxation": {"source": "a calculated one from the Alexandria database", "space_group": "Cmmm", "cell": {"a": 4.188, "b": 12.571, "c": 6.879}, "sites": [["Pd", "4k", 0, 0, 0.2267], ["Pd", "8n", 0, 0.3344, 0.2375], ["Cu", "2b", 0.5, 0, 0], ["Cu", "2c", 0.5, 0, 0.5], ["Cu", "4i", 0, 0.1695, 0], ["In", "4j", 0, 0.1562, 0.5]]}}, "values": {"formation_energy_eV_per_atom": -0.33, "energy_above_hull_meV_per_atom": 19, "cohesive_energy_eV_per_atom": 4.08, "band_gap_eV": 0.0, "states_at_fermi_level_per_eV_per_atom": 0.26, "unenhanced_sommerfeld_coefficient_mJ_per_K2_per_mol_of_atoms": 0.61, "density_g_per_cm3": 10.68, "volume_Å3_per_atom": 14.55, "magnetic_order": "none", "dimensions_of_bonding": 3, "is_polar": false, "nearest_neighbours_Å": {"Pd–Cu": 2.58, "Pd–In": 2.68}, "neighbours": {"Pd1": "6 Cu (2 at 2.58, 2 at 2.60 and 2 at 2.78 Å), 2 In at 2.68 Å and 5 Pd (4 at 2.94 and 1 at 3.03 Å)", "Pd2": "5 Cu (2 at 2.60, 2 at 2.62 and 1 at 2.72 Å), 3 In (2 at 2.73 and 1 at 2.84 Å) and 4 Pd (2 at 2.94 and 2 at 2.97 Å)", "Cu1": "8 Pd (4 at 2.58 and 4 at 2.60 Å) and 4 Cu at 2.97 Å", "Cu2": "8 Pd (4 at 2.72 and 4 at 2.78 Å) and 4 In at 2.87 Å [cuboctahedron]", "Cu3": "8 Pd (4 at 2.60 and 4 at 2.62 Å) and 4 Cu (2 at 2.90 and 2 at 2.97 Å)", "In": "8 Pd (2 at 2.68, 4 at 2.73 and 2 at 2.84 Å), 2 Cu at 2.87 Å and 2 In at 3.13 Å"}, "lowest_mixture_of_other_formulas": [{"formula": "Pd3In", "space_group": "I4/mmm", "share_of_atoms": 0.333, "formation_energy_eV_per_atom": -0.503, "structure_is_from": "the Materials Project"}, {"formula": "Pd2CuIn", "space_group": "I4/mmm", "share_of_atoms": 0.333, "formation_energy_eV_per_atom": -0.442, "structure_is_from": "OQMD"}, {"formula": "PdCu3", "space_group": "P4/mmm", "share_of_atoms": 0.333, "formation_energy_eV_per_atom": -0.102, "structure_is_from": "the Materials Project"}], "energy_above_that_mixture_meV_per_atom": 19}, "notes_on_the_results": {"notes": ["The relaxed crystal is itself among the listed phases, one from Alexandria.", "No lower state came from starting with parallel spins."]}, "run_times": {"relaxation_and_ground_state": ["The learned potential PET-MAD, first guess at the structure, which DFT may not use (12 atoms): 14 s on 4 vCPUs (AMD EPYC).", "r²SCAN single point, 5 runs (12 atoms): from 14 s (48 k-points, spin-polarised) to 34 s (480 k-points) on 4 vCPUs (AMD EPYC), summing to 1.8 min.", "r²SCAN relaxation, 2 runs (12 atoms, 6 steps): 16 s (192 k-points) and 22 s (480 k-points) on 16 vCPUs (AMD EPYC).", "r²SCAN single point with band energies (12 atoms, 240 k-points, bands at 204 k-points): 15 s on 16 vCPUs (AMD EPYC).", "Together these used 22 vCPU-minutes."]}}